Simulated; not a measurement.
{"formula": "WC", "space_group": "P-6m2", "property": "sound speeds, the Debye temperature, and rough estimates of the thermal conductivity", "method": {"name": "Christoffel's equation for sound, starting from the crystal as relaxed in vdW-DF2", "program": "VASP 6.6.1", "run_in": "vdW-DF2", "by_quantity": ["Debye temperature, longitudinal speed of sound, transverse speed of sound: vdW-DF2, from the elastic constants"], "in_general": "The elastic constants, from strained cells in the ground state's own method, give the speeds and the Debye temperature. Cahill's model gives the conductivity of a glass, and Slack's formula a rough one for the crystal, with no scattering calculated and the anharmonicity guessed from Poisson's ratio. In our test on 51 measured crystals, with r²SCAN's elastic constants, Slack's was typically off by a factor of 2.6, either way. The ground state's own program gives the stresses. Our own scripts fit the elastic constants to them, and apply the published formulas."}, "structure": {"cell": {"a": 2.978, "c": 2.894}, "sites": [["W", "1a", 0, 0, 0], ["C", "1d", "1/3", "2/3", 0.5]], "relaxed_in": "vdW-DF2", "starting_structure": "a measured one from the Crystallography Open Database"}, "values": {"longitudinal_sound_speed_of_a_polycrystal_in_km/s": 6.71, "shear_sound_speed_of_a_polycrystal_in_km/s": 4.09, "Debye_mean_of_the_sound_speeds_in_km/s": 4.5, "highest_sound_speed_in_any_direction_in_km/s": 7.55, "lowest_sound_speed_in_any_direction_in_km/s": 3.78, "acoustic_impedance_of_a_polycrystal_in_MRayl": 98.2, "Debye_temperature_from_the_elastic_constants_in_K": 600, "least_lattice_thermal_conductivity_at_300_K_by_Cahill's_model_in_W/(m_K)": 1.34, "lattice_thermal_conductivity_at_300_K_by_Slack's_formula_in_W/(m_K)": null}, "notes_on_the_results": {"notes": ["Sound, from the elastic constants by VASP's vdW-DF2: in a polycrystal 6.71 km/s lengthwise and 4.09 in shear, from a bulk modulus of 332 GPa, a shear modulus of 245 GPa and a density of 14.63 g/cm³. Its acoustic impedance is 98.2 MRayl.", "The three waves' speeds in km/s are 6.47, 4.14 and 3.78 along a; 7.55, 4.14 and 4.14 along c. Over all directions they range from 3.78 to 7.55.", "Debye temperature: 600 K, from a mean speed of 4.50 km/s, which is over the single crystal's directions and weights the slowest waves most.", "Cahill's model gives 1.34 W/(m K) at 300 K for the conductivity that its lattice would have as a glass, which is roughly the least that it could have.", "In vdW-DF2 it is a metal, whose electrons carry and scatter heat, so Slack's estimate is left out."]}, "run_times": {"this_calculation": ["The learned potential PET-OMat, finite-difference Hessian to precondition DFT's relaxation, 4 runs (2 atoms): 1 to 8 s each on 4 vCPUs (Intel Xeon), summing to 18 s.", "VASP, vdW-DF2 relaxation in a fixed cell for the elastic constants, 4 runs (2 atoms, 20,412 k-points): from 51 s (1 step) to 8.2 min (2 steps) on 16 vCPUs, summing to 17 min.", "Together these used 4.5 vCPU-hours."]}}